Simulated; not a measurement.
{"formula": "Na2CeNpBr8", "space_group": "P-1", "property": "magnetic ordering temperature, exchange couplings and magnons", "method": {"name": "r²SCAN+U (U = 1 eV on Ce and 1 eV on Np) fit to collinear orders' energies, with a classical Monte Carlo", "program": "The DFT code and UppASD 6.0.2", "known_error": "Our tests had too few crystals with such spins to give its error."}, "notes": ["These values belong to the calculated collinear order, which may well not be the real one, and another order would have others.", "Because of the f moments of Ce and Np, none of the figures below is given as a value.", "The couplings are from the energies of collinear orders, with the relaxed crystal held. 14 runs were made, in cells of up to 24 atoms. The k-meshes have 12 to 24 points.", "The Curie–Weiss temperature is much rougher than an ordering temperature, and can have the wrong sign where couplings compete.", "With a U the couplings and magnons may still be too strong. Classical spins order too low, which can hide that in the temperature.", "The remaining notes are on the crystal's structure and ground state.", "The ground state's moments on neptunium are the spins alone, without the orbital moments that spin–orbit coupling brings. The real moments on neptunium, and their order, may be quite different, or they may vanish.", "An order of f orbitals can distort a crystal far more here than it really does.", "In our tests on UO₂, CeO₂ and CeF₃, the gap in r²SCAN+U was about 1 to 3 eV too narrow (against the measured gaps in Chen and Kaltsoyannis, J. Phys. Chem. C 126, 11426, 2022; Lukens et al., Chemical Science, 2023; and Itoh et al., Journal of Luminescence, 2009).", "With spin–orbit coupling a gap in r²SCAN+U is usually too narrow, so it needn't be nearer the real one than the gap without.", "r²SCAN+U can choose the wrong magnetic order, or give one to a crystal that really has none."], "caution": "Some of these results are doubtful; see the notes after them.", "structure": {"cell": {"a": 6.709, "b": 7.027, "c": 8.892, "alpha": 90.44, "beta": 90.46, "gamma": 92.67}, "sites": [["Na", "2i", 0.4991, 0.4983, 0.7492], ["Ce", "1a", 0, 0, 0], ["Np", "1b", 0, 0, 0.5], ["Br", "2i", 0.2285, 0.8395, 0.7488], ["Br", "2i", 0.2327, 0.8447, 0.252], ["Br", "2i", 0.2641, 0.3317, 0.4963], ["Br", "2i", 0.2654, 0.3319, 0.9988]], "relaxed_in": "r²SCAN+U (U = 1 eV on Ce and 1 eV on Np)", "starting_structure": "a calculated one from the Alexandria database"}, "values": {"curie_temperature_K": null}, "ground_state": {"method": "r²SCAN+U", "program": "dft", "energy_above_hull_meV_per_atom": 41, "magnetic_order": "ferromagnetic", "kind_of_order_is_decided_in_this_method": false}, "notes_on_the_results": {"notes": ["They are fitted to E = −Σ J e·e over pairs of unit vectors, so a positive J favours parallel spins. There are 7 couplings, out to 8.3 Å, which take in those of longer bonds. Of the couplings, 4 are too small to tell from none, and taken as none. The fit has no separate term for one bond within that reach, at 8.08 Å, so its coupling is either missing or taken in by others. The fit misses the energies by 0.01 meV per spin, where those energies span 1.3 meV per spin. The spins are Ce 1.0 and Np 4.0 μB, by the orders' net moments. Spin–orbit coupling is left out, and the functional describes the f moments of Ce and Np badly, so what follows may be far from the truth.", "The chief couplings in meV, each with the first atom's number of such neighbours: Ce–Np +0.65 (2 at 4.45 Å), +0.01 (2 at 8.02 Å), +0.01 (2 at 8.29 Å).", "All of one atom's couplings add up to: Ce +1.33, Np +1.33 meV.", "In the model this order is stable against every small turn, so no spiral, canting or other order lies lower.", "In a classical Monte Carlo (UppASD) it orders at 0.97 K, against 5.1 K in mean field. Its couplings of over a twentieth of the strongest join the spins only into chains. The Monte Carlo's figure then rests on what little holds the order together, and on the shape of the sample that was simulated, so it isn't given as a value. Whether and where the real crystal orders would also depend on quantum fluctuations and on the anisotropy, which is left out. The Curie–Weiss temperature is +2.4 K for these classical spins.", "Magnons, by UppASD's linear spin-wave theory without anisotropy: their band is 3.3 meV wide, and the stiffness D of ħω = Dq² is 0.85 meV Å², the geometric mean of three principal values that run from 0.18 to 10. That is an exchange stiffness A of 0.00 pJ/m.", "With the same couplings, quantum spins that all had one S would have mean-field and Curie–Weiss temperatures (S + 1)/S times as large as these classical ones. But the model's moments differ in size, and if the real spins do too, no such factor holds.", "The remaining notes are on the crystal's structure and ground state.", "The magnetic order is undecided, since the lowest states are too close to rank with confidence."]}, "run_times": {"this_property": ["r²SCAN+U single point, 12 runs (24 atoms, 12 k-points, spin-polarised): 43 s to 6.5 min each on 16 vCPUs (Intel Xeon), summing to 19 min.", "r²SCAN+U single point, 2 runs (12 atoms, 24 k-points, spin-polarised): 3.8 to 4.3 min each on 4 vCPUs (Intel Xeon).", "UppASD, classical Heisenberg Monte Carlo temperature scan with the model's ground state and spin waves (2 spins and 6 couplings per cell, supercells of some thousands of spins): 18 s on 16 vCPUs (Intel Xeon).", "Together these used 5.7 vCPU-hours."]}}